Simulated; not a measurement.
{"formula": "DyPdGe", "space_group": "Pmmn", "property": "plasma frequency and Fermi velocity", "method": {"name": "r²SCAN", "program": "Our DFT code and BoltzTraP2 26.3.1", "known_error": "In our tests on 28 metals, its plasma frequencies missed the measured ones by 13% in the median and were mostly too high, most of all in the magnets Fe and FeSn, at 1.7 and 2.6 times the measured."}, "notes": ["BoltzTraP2 interpolated the bands from 1430 irreducible k-points. The sums over the Fermi surface are at 300 K, without spin–orbit coupling. The plasma frequency is Drude's, unscreened. All electrons are taken to have one mean free path λ, which isn't calculated. Correlations that make electrons heavier are left out.", "The remaining notes are on the crystal's structure and ground state.", "Dy is calculated as trivalent, with its 4f electrons held in the core, so their moment and levels are left out. Its PAW file is pslibrary's, regenerated with an added f projector that was set by agreement with VASP."], "structure": {"origin_choice": 2, "cell": {"a": 4.388, "b": 13.952, "c": 7.554}, "sites": [["Dy", "2a", 0.25, 0.25, 0.2031], ["Dy", "2b", 0.25, 0.75, 0.2109], ["Dy", "4e", 0.25, 0.0016, 0.2847], ["Pd", "4e", 0.25, 0.1409, 0.5754], ["Pd", "4e", 0.25, 0.5954, 0.9182], ["Ge", "4e", 0.25, 0.1068, 0.9078], ["Ge", "4e", 0.25, 0.6532, 0.5907]], "relaxed_in": "r²SCAN", "starting_structure": "a calculated one from the Materials Project"}, "values": {"plasma_frequency_eV": 3.16, "rms_fermi_velocity_1e5_m_per_s": 4.87, "resistivity_times_mean_free_path_1e-16_ohm_m2": 25.6, "lowest_plasma_frequency_eV": 2.62, "highest_plasma_frequency_eV": 3.78, "resistivity_times_mean_free_path_along_best_axis_1e-16_ohm_m2": 18.9, "resistivity_times_mean_free_path_along_worst_axis_1e-16_ohm_m2": 41.6}, "ground_state": {"method": "r²SCAN", "program": "our DFT code", "energy_above_hull_meV_per_atom": 0, "magnetic_order_without_4f_moments": "none"}, "notes_on_the_results": {"notes": ["The plasma frequency is 3.78 eV along a, 2.98 along b and 2.62 along c, with a root mean square of 3.16. On their own k-mesh, these sums have 0.31 states per eV and atom at the Fermi level.", "The resistivity times λ is 18.9 × 10⁻¹⁶ Ω m² along a, 24.8 along b and 41.6 along c, with a harmonic mean of 25.6."]}, "run_times": {"this_property": ["Our DFT code, r²SCAN single point with band energies, 11 runs (24 atoms, 96 k-points): from 27 s (bands at 40 k-points) to 3.4 min (bands at 320 k-points) on 16 vCPUs (Intel Xeon), summing to 23 min.", "BoltzTraP2, band interpolation and Boltzmann transport, 5 runs (24 atoms, 10 bands): from 3 s (40 irreducible k-points) to 15 s (1,430 irreducible k-points) on 4 vCPUs (AMD EPYC), summing to 30 s.", "Together these used 6.2 vCPU-hours."]}}